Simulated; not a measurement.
{"formula": "CaSn2Se3", "space_group": "Immm", "property": "Seebeck coefficient against doping and temperature", "of": {"carriers": "electrons"}, "method": {"name": "Boltzmann equation at a constant relaxation time, on r²SCAN's bands with spin–orbit coupling and without rVV10", "program": "The DFT code and BoltzTraP2 26.3.1", "known_error": "In our tests on 18 doped crystals with gaps under 1 eV in r²SCAN, it missed 76 measured coefficients by 24 μV/K in the median, and nine in ten by under 100."}, "notes": ["BoltzTraP2 interpolated the bands from 646 k-points that symmetry leaves distinct, and misses further points near the edges by about 1 meV.", "The undoped values hang on the gap, and the coefficient above all on the assumption that electrons and holes have the same relaxation time. At 300 and 600 K they hold only for a perfect crystal, since a real one's defects can outnumber so few carriers. At 300 K the coefficient can be tens of μV/K off, since the sums count no state over 18 kT from the Fermi level.", "Each mass is that of one parabolic band with as many electrons and the same conductivity or Seebeck coefficient. Those are of the electrons alone, and count the undoped crystal's own among them.", "The values without an axis are for grains of all orientations side by side.", "While one sign of carrier conducts, the coefficient depends on how the relaxation time changes with energy, and not on its length. The second set of values has scattering in proportion to the density of states, which in doped crystals missed measurements by more, nearly always falling short, and sometimes had the wrong sign.", "Doping only moves the Fermi level in the static crystal's bands, which is crude at 10²¹ per cm³. Phonon drag and polarons are left out, and whether the crystal can be so doped or so heated isn't calculated."], "caution": "Some of these results are doubtful; see the notes after them.", "values": {"net_doping_per_cm3": [1e+18, 1e+19, 1e+20, 1e+21], "seebeck_coefficient_microvolt_per_K": {"300 K": [-415, -230, -107, -31], "600 K": [-534, -356, -186, -63], "900 K": [-143, -401, -241, -95]}, "seebeck_coefficient_with_scattering_by_density_of_states_microvolt_per_K": {"300 K": [-336, -149, -29, -12], "600 K": [-401, -249, -89, -23], "900 K": [140, -254, -143, -36]}, "seebeck_coefficient_by_axis_microvolt_per_K": {"a": {"300 K": [-440, -258, -132, -36], "600 K": [-563, -391, -212, -70], "900 K": [-111, -424, -264, -102]}, "b": {"300 K": [-413, -228, -104, -29], "600 K": [-531, -351, -181, -59], "900 K": [-163, -398, -236, -90]}, "c": {"300 K": [-406, -220, -97, -35], "600 K": [-515, -342, -176, -75], "900 K": [-76, -389, -239, -112]}}, "conductivity_over_relaxation_time_1e18_per_ohm_m_s": {"300 K": [0.14, 1.4, 12, 75], "600 K": [0.12, 1.1, 10, 72], "900 K": [0.31, 1.0, 9.1, 68]}, "conductivity_over_relaxation_time_by_axis_1e18_per_ohm_m_s": {"a": {"300 K": [0.046, 0.46, 5.1, 46], "600 K": [0.05, 0.49, 5.0, 44], "900 K": [0.16, 0.5, 4.8, 42]}, "b": {"300 K": [0.32, 3.1, 26, 160], "600 K": [0.26, 2.5, 23, 150], "900 K": [0.65, 2.2, 20, 140]}, "c": {"300 K": [0.057, 0.54, 4.1, 23], "600 K": [0.043, 0.41, 3.5, 23], "900 K": [0.12, 0.35, 3.0, 23]}}, "undoped_seebeck_coefficient_microvolt_per_K": {"300 K": 110, "600 K": 41, "900 K": 20}, "undoped_seebeck_coefficient_with_scattering_by_density_of_states_microvolt_per_K": {"300 K": 520, "600 K": 322, "900 K": 227}, "undoped_seebeck_coefficient_by_axis_microvolt_per_K": {"a": {"300 K": 415, "600 K": 134, "900 K": 58}, "b": {"300 K": 23, "600 K": 1, "900 K": -3}, "c": {"300 K": 202, "600 K": 125, "900 K": 83}}, "undoped_conductivity_over_relaxation_time_1e18_per_ohm_m_s": {"300 K": 3.7e-05, "600 K": 0.025, "900 K": 0.3}, "undoped_conductivity_over_relaxation_time_by_axis_1e18_per_ohm_m_s": {"a": {"300 K": 1.7e-05, "600 K": 0.013, "900 K": 0.17}, "b": {"300 K": 7.7e-05, "600 K": 0.052, "900 K": 0.62}, "c": {"300 K": 1.6e-05, "600 K": 0.011, "900 K": 0.12}}, "undoped_carriers_of_each_sign_per_cm3": {"300 K": 110000000000000.0, "600 K": 9.3e+16, "900 K": 1.4e+18}, "fermi_level_above_the_conduction_band_bottom_eV": {"300 K": [-0.06, 0.01, 0.12, 0.34], "600 K": [-0.19, -0.06, 0.08, 0.33], "900 K": [-0.3, -0.17, 0.03, 0.31]}, "conductivity_mass_in_electron_masses": {"300 K": [0.2, 0.2, 0.24, 0.38], "600 K": [0.24, 0.25, 0.27, 0.39], "900 K": [0.29, 0.29, 0.31, 0.42]}, "seebeck_mass_in_electron_masses": {"300 K": [0.54, 0.58, 0.84, 1.0], "600 K": [0.78, 0.79, 0.91, 1.1], "900 K": [0.92, 0.93, 0.98, 1.1]}, "highest_power_factor_over_relaxation_time_1e10_W_per_m_K2_s": {"300 K": 14, "600 K": 40, "900 K": 68}, "doping_at_that_power_factor_per_cm3": {"300 K": 2e+20, "600 K": 3e+20, "900 K": 4e+20}, "seebeck_coefficient_at_that_power_factor_microvolt_per_K": {"300 K": -88, "600 K": -129, "900 K": -144}, "with_a_coefficient_of_at_least_100_microvolt_per_K": {"highest_power_factor_over_relaxation_time_1e10_W_per_m_K2_s": {"300 K": 14}, "doping_at_that_power_factor_per_cm3": {"300 K": 1e+20}, "seebeck_coefficient_at_that_power_factor_microvolt_per_K": {"300 K": -101}}, "gap_of_these_bands_eV": 0.56}, "structure": {"cell": {"a": 4.226, "b": 5.968, "c": 12.741}, "sites": [["Ca", "2a", 0, 0, 0], ["Sn", "4i", 0, 0, 0.3342], ["Se", "2d", 0.5, 0, 0.5], ["Se", "4j", 0.5, 0, 0.1629]], "relaxed_in": "r²SCAN+rVV10", "starting_structure": "a calculated one from the Alexandria database"}, "ground_state": {"method": "r²SCAN+rVV10", "program": "dft", "energy_above_hull_meV_per_atom": 54, "magnetic_order": "none"}, "notes_on_the_results": {"notes": ["The undoped crystal's own electrons and holes change the coefficient by 10 μV/K or more up to 10¹⁸ per cm³ at 600 K and up to 10¹⁹ at 900 K, and the second set's often at heavier doping and lower temperature too. Those values hang on the gap, and on giving electrons and holes the same relaxation time. r²SCAN usually makes a gap too narrow. HSE06 gives these bands a gap of 0.72 eV.", "The bands have a gap of 0.56 eV, against a gap of 0.60 eV without spin–orbit coupling.", "Within 0.3 eV of their bottom, the conduction bands have minima at the zone-boundary point k = (0.5, 0.5, 0) (2 valleys) and at a point near k = (0, 0.55, 0.11) (2 valleys, 0.09 eV higher). Here k is in the reciprocal axes of the conventional cell. Valleys with a barrier of under 15 meV between them count as one.", "The highest power factor is sought among the dopings of 10¹⁷ to 10²¹ per cm³ that give the coefficient the carriers' own sign, and leave the Fermi level within 0.5 eV of the gap. At 300 K its coefficient is under 100 μV/K in size, so the carriers' own conduction of heat would leave a poor thermoelectric.", "The remaining notes are on the crystal's structure and ground state.", "At its size, the gap in r²SCAN+rVV10 is typically 20 to 40% too narrow, by our tests, and can be under half the real one."]}, "run_times": {"this_property": ["r²SCAN single point, 2 runs (6 atoms): 7 s (64 k-points) and 9 s (243 k-points) on 4 vCPUs (AMD EPYC).", "r²SCAN single point with band energies, 5 runs (6 atoms, 64 k-points): from 6 s (bands at 22 k-points) to 10 s (bands at 80 k-points) on 4 vCPUs (AMD EPYC), summing to 37 s.", "r²SCAN+SOC single point with band energies, 4 runs (6 atoms, 64 k-points): from 10 s (bands at 50 k-points) to 35 s (bands at 156 k-points) on 16 vCPUs (Intel Xeon), summing to 1.8 min.", "BoltzTraP2, band interpolation and Boltzmann transport (6 atoms, 6 bands, 646 irreducible k-points): 19 s on 4 vCPUs (AMD EPYC).", "BoltzTraP2, band interpolation and search for valleys (6 atoms, 6 bands, 646 irreducible k-points): 16 s on 4 vCPUs (AMD EPYC).", "Together these used 34 vCPU-minutes."]}}